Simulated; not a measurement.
{"material": "amorphous Zr₀.₆Pr₀.₄O₁.₈ on monolayer WSe₂", "family": "amorphous insulators on monolayer channels", "design": {"channel": "WSe2", "host": "Zr", "guest": "Pr", "share": 0.4, "nitrogen": 0}, "what": "one periodic stack of amorphous Zr₀.₆Pr₀.₄O₁.₈ and monolayer WSe₂, with two interfaces", "formula": "Pr16W12Zr24H8O76Se24", "method": "A stack is periodic, with one perfect trigonal prismatic sheet of 12 formula units between the two faces of a film of the insulator. The film was melted and quenched alone by the learned potential PET-MAD, with every mass set to 25 u, and four hydrogens on each face, which extra anions balance (two H₂O in an oxide). Restraints kept it within 21 Å, the anions apart, and each hydrogen on an anion near its face. That potential, with D3's dispersion, laid the sheet on the film and set the stack's height. Then r²SCAN+rVV10 relaxed its atoms for up to about eight steps at Γ, and r²SCAN at one other k-point lined up the sheet and the film's middle by the potentials at their atoms. The insulator's edges are medians over 6 cells of the glass alone, which PET-MAD quenched and r²SCAN relaxed. They are from PBE0 with 1/ε∞ of exact exchange, in one snapshot of PET-MAD's zero-point and 300 K vibrations. The sheet is cut from the 2H crystal, as r²SCAN+rVV10 relaxes that. Its edges are the free sheet's in HSE06, each moved as spin–orbit coupling moves r²SCAN's. The code is our DFT code, but for the crystal, the spin–orbit shifts and the glass's ε∞, which are VASP's.", "check_against_measurements": {"summary": "This method failed its check, against 20 barriers for holes by photoemission on MoS₂ and WS₂ of one or more layers. A change of insulator was 1.31 eV off (root mean square), where 0.5 was allowed and predicting no change gives 1.28. The values were 1.0 eV off, and the worst, one each of TiO₂ and ZnO, 2.5 eV. Three changes of channel on silica were 0.95 eV off, against 0.57. Six conduction edges by internal photoemission were from 0.4 eV too low to 1.4 eV too high. These figures are from before hydrogen was tethered to the anions in the melt. The channel's gap, which the barrier for electrons subtracts, is unchecked, as are the density, the permittivity and the bonds.", "properties": {}}, "known_limit": "Where our DFT code holds a lanthanide's 4f shell in the core, it uses pslibrary's PAW files with an added f projector. That projector was set by agreement with VASP, so a repeat in VASP isn't wholly independent.", "caveats": ["The barriers rest on the dipoles of the film's faces, which the potential and the assumed amount of hydrogen set, and the standard errors leave that out. The potential feels no long-range field, and nothing keeps a film unpolarised. So a stack's barriers are for the film's middle, between faces whose own can differ by 2 eV. An insulator that is grown on a sheet may meet it quite differently, and its screening of the sheet's gap isn't included.", "A stack has a gap if r²SCAN gives it over 0.3 eV at its one k-point. The others are averaged in, and the mean is unsound if they are the majority.", "The learned potential treated Pr as La. DFT has Pr with its 4f shell in the core, so the edges leave out any 4f levels.", "By our own rule, a cell is partly crystallised if its cations' strongest Bragg peak is over half a perfect crystal's. Glassy ones have 0.15 to 0.4 of it, and some lie between.", "The hybrid's gaps of these glasses can miss those of real films by about 2 eV either way. Silica's is 9.9 eV against a measured 8.9 (Afanas'ev and Stesmans, 2000).", "The quick quench leaves defects in some films, such as molecules of water, or silicon with under four anions."], "this_stack": {"electron_barrier_ev": 2.156, "hole_barrier_ev": 1.698, "r2scan_gap_at_one_k_point_ev": 2.222}, "mean_of_all_stacks": {"electron_barrier_ev": 2.228, "hole_barrier_ev": 1.626, "percent_with_a_gap": 100.0}, "partly_crystallised": false, "strongest_bragg_peak_of_the_cations": 0.314, "closest_pair_across_without_hydrogen": {"atoms": "Se–O", "angstrom": 3.05}, "hydrogens_on_no_anion": 0, "oxygens_with_two_or_more_hydrogens": 0, "quench_ps": 15.3, "structure_from_learned_potential": {"lattice_angstrom": [[11.424, 0.0, 0.0], [-5.712, 9.894, 0.0], [0.0, 0.0, 24.268]], "sites_fractional": [["W", 0.181, 0.6658, 0.0707], ["Se", 0.8477, 0.3335, 0.0019], ["Se", 0.8475, 0.333, 0.1376], ["W", 0.3486, 0.9999, 0.0711], ["Se", 0.0147, 0.6667, 0.0021], ["Se", 0.0145, 0.6655, 0.1395], ["W", 0.1814, 0.1666, 0.0701], ["Se", 0.8492, 0.8322, 0.0032], ["Se", 0.8477, 0.833, 0.1396], ["W", 0.3482, 0.5001, 0.0703], ["Se", 0.0136, 0.1648, 0.0013], ["Se", 0.0149, 0.1663, 0.1382], ["W", 0.5142, 0.8321, 0.0712], ["Se", 0.1817, 0.5001, 0.0016], ["Se", 0.1809, 0.4987, 0.1385], ["W", 0.5128, 0.3322, 0.0702], ["Se", 0.1822, 0.9988, 0.0029], ["Se", 0.1816, 0.0006, 0.1394], ["W", 0.6805, 0.6669, 0.071], ["Se", 0.3472, 0.3332, 0.0017], ["Se", 0.3468, 0.3327, 0.1388], ["W", 0.848, 0.9992, 0.0707], ["Se", 0.5154, 0.6671, 0.002], ["Se", 0.5139, 0.6656, 0.14], ["W", 0.6796, 0.1667, 0.0704], ["Se", 0.3482, 0.8327, 0.003], ["Se", 0.3474, 0.8324, 0.1396], ["W", 0.848, 0.5009, 0.0704], ["Se", 0.5134, 0.166, 0.0017], ["Se", 0.5142, 0.1668, 0.1392], ["W", 0.0152, 0.8324, 0.0714], ["Se", 0.6804, 0.5006, 0.0025], ["Se", 0.6793, 0.4988, 0.1383], ["W", 0.0154, 0.3331, 0.0697], ["Se", 0.6804, 0.9999, 0.0035], ["Se", 0.6816, 0.0007, 0.139], ["Zr", 0.7112, 0.9109, 0.3408], ["O", 0.2224, 0.9896, 0.7563], ["O", 0.2787, 0.2656, 0.6202], ["Zr", 0.587, 0.3911, 0.8276], ["O", 0.806, 0.647, 0.3609], ["Zr", 0.4129, 0.5862, 0.3512], ["Zr", 0.2615, 0.6379, 0.5582], ["Zr", 0.811, 0.1876, 0.5298], ["O", 0.4522, 0.047, 0.6568], ["O", 0.9513, 0.1267, 0.5378], ["O", 0.2996, 0.4462, 0.7542], ["Zr", 0.5759, 0.084, 0.3769], ["O", 0.6572, 0.0019, 0.5485], ["Pr", 0.1486, 0.1373, 0.7097], ["O", 0.4078, 0.1378, 0.5325], ["O", 0.7077, 0.8265, 0.6355], ["O", 0.9425, 0.8878, 0.6859], ["O", 0.035, 0.8203, 0.4335], ["O", 0.0118, 0.1616, 0.641], ["O", 0.276, 0.3832, 0.3827], ["O", 0.7921, 0.5327, 0.2642], ["O", 0.5366, 0.8862, 0.8369], ["Pr", 0.5885, 0.8376, 0.4807], ["O", 0.505, 0.365, 0.7459], ["O", 0.2959, 0.7547, 0.626], ["O", 0.7484, 0.4192, 0.8799], ["Zr", 0.506, 0.5544, 0.733], ["Pr", 0.8233, 0.4314, 0.3563], ["O", 0.5351, 0.4496, 0.5104], ["O", 0.0036, 0.3758, 0.7264], ["O", 0.5066, 0.6059, 0.4299], ["O", 0.1726, 0.1924, 0.8064], ["O", 0.0824, 0.8045, 0.319], ["Pr", 0.9162, 0.7017, 0.7368], ["O", 0.1877, 0.468, 0.6072], ["O", 0.9942, 0.3082, 0.2497], ["O", 0.1949, 0.2151, 0.2789], ["O", 0.5382, 0.879, 0.3854], ["O", 0.6303, 0.1429, 0.4538], ["Pr", 0.5353, 0.8879, 0.63], ["O", 0.7129, 0.3088, 0.5432], ["O", 0.1546, 0.595, 0.7975], ["Zr", 0.9737, 0.8802, 0.3652], ["O", 0.056, 0.9803, 0.8825], ["O", 0.8131, 0.8498, 0.7953], ["Zr", 0.0464, 0.7184, 0.5049], ["O", 0.5122, 0.1883, 0.8229], ["O", 0.5813, 0.7597, 0.7497], ["O", 0.7029, 0.0208, 0.6961], ["Pr", 0.5849, 0.5944, 0.5989], ["O", 0.4406, 0.5967, 0.6631], ["O", 0.7331, 0.0902, 0.3317], ["O", 0.9314, 0.317, 0.4725], ["O", 0.7221, 0.2537, 0.7073], ["O", 0.5589, 0.3528, 0.628], ["Zr", 0.0939, 0.4594, 0.4353], ["O", 0.8509, 0.522, 0.6585], ["Pr", 0.5942, 0.0693, 0.7752], ["Zr", 0.3946, 0.1674, 0.6121], ["O", 0.1276, 0.0592, 0.3785], ["Zr", 0.7809, 0.8968, 0.7168], ["O", 0.8433, 0.8572, 0.2983], ["Pr", 0.2793, 0.0856, 0.8465], ["Zr", 0.5761, 0.2849, 0.4852], ["O", 0.2729, 0.6195, 0.3894], ["O", 0.0767, 0.8901, 0.539], ["O", 0.375, 0.0209, 0.3778], ["O", 0.2389, 0.4861, 0.4949], ["Zr", 0.3289, 0.7505, 0.8228], ["Zr", 0.2698, 0.3992, 0.8344], ["O", 0.7495, 0.8893, 0.8948], ["O", 0.4629, 0.709, 0.5537], ["O", 0.4074, 0.2621, 0.4342], ["O", 0.6036, 0.2539, 0.3396], ["O", 0.1012, 0.7171, 0.7007], ["O", 0.5268, 0.4844, 0.3232], ["Zr", 0.7021, 0.6384, 0.2961], ["O", 0.8484, 0.606, 0.5354], ["O", 0.8894, 0.2942, 0.603], ["O", 0.2478, 0.7676, 0.4941], ["O", 0.3926, 0.6197, 0.8492], ["Pr", 0.9107, 0.9254, 0.5851], ["Pr", 0.7285, 0.6317, 0.4554], ["O", 0.3692, 0.837, 0.7465], ["Zr", 0.1351, 0.283, 0.5789], ["Pr", 0.2333, 0.7894, 0.3888], ["O", 0.7725, 0.4777, 0.7756], ["O", 0.93, 0.0943, 0.7406], ["O", 0.7275, 0.7719, 0.5241], ["Zr", 0.6693, 0.3945, 0.6991], ["O", 0.0532, 0.5742, 0.5551], ["O", 0.2619, 0.8528, 0.8721], ["O", 0.2213, 0.2495, 0.5085], ["Pr", 0.9337, 0.4068, 0.8193], ["Zr", 0.8652, 0.4672, 0.5847], ["O", 0.0854, 0.3403, 0.8616], ["O", 0.6823, 0.5978, 0.693], ["O", 0.7098, 0.4245, 0.4337], ["Zr", 0.6182, 0.7621, 0.8335], ["Zr", 0.1291, 0.3481, 0.306], ["O", 0.5789, 0.7289, 0.3051], ["Pr", 0.2053, 0.5682, 0.6999], ["Zr", 0.3658, 0.4125, 0.4646], ["Pr", 0.2084, 0.0583, 0.472], ["O", 0.2829, 0.5172, 0.2865], ["Zr", 0.2612, 0.9012, 0.6925], ["Pr", 0.9415, 0.09, 0.8411], ["O", 0.4008, 0.3381, 0.8646], ["O", 0.5933, 0.5758, 0.8156], ["O", 0.2136, 0.0183, 0.6441], ["Pr", 0.3799, 0.236, 0.3411], ["Zr", 0.8786, 0.2148, 0.6854], ["O", 0.7997, 0.1795, 0.8189], ["O", 0.8031, 0.8842, 0.4058], ["O", 0.0238, 0.587, 0.4306], ["O", 0.0141, 0.3799, 0.361], ["H", 0.1283, 0.1274, 0.2655], ["H", 0.774, 0.487, 0.2291], ["H", 0.0518, 0.7657, 0.2831], ["H", 0.9333, 0.2974, 0.2204], ["H", 0.2644, 0.8412, 0.9115], ["H", 0.0006, 0.9023, 0.9048], ["H", 0.7036, 0.9194, 0.9195], ["H", 0.7287, 0.3775, 0.9157]]}, "structure_after_r2scan": {"lattice_angstrom": [[11.424, 0.0, 0.0], [-5.712, 9.894, 0.0], [0.0, 0.0, 24.268]], "sites_fractional": [["W", 0.1308, 0.5913, 0.0807], ["Se", 0.7977, 0.2586, 0.0122], ["Se", 0.7983, 0.2588, 0.15], ["W", 0.2978, 0.925, 0.0814], ["Se", 0.9638, 0.5923, 0.0122], ["Se", 0.9654, 0.5912, 0.15], ["W", 0.1302, 0.0918, 0.0807], ["Se", 0.798, 0.7584, 0.0126], ["Se", 0.7961, 0.757, 0.1516], ["W", 0.2974, 0.4252, 0.0804], ["Se", 0.9631, 0.0908, 0.012], ["Se", 0.9645, 0.0915, 0.15], ["W", 0.4642, 0.7578, 0.0813], ["Se", 0.1304, 0.4247, 0.0116], ["Se", 0.1314, 0.4249, 0.1497], ["W", 0.4622, 0.2573, 0.0803], ["Se", 0.1301, 0.9236, 0.0131], ["Se", 0.1311, 0.9259, 0.1502], ["W", 0.6306, 0.5922, 0.0812], ["Se", 0.296, 0.2577, 0.0112], ["Se", 0.2968, 0.2589, 0.1492], ["W", 0.798, 0.9245, 0.0816], ["Se", 0.465, 0.5925, 0.0119], ["Se", 0.463, 0.5907, 0.1501], ["W", 0.6308, 0.0924, 0.0813], ["Se", 0.2981, 0.7584, 0.0123], ["Se", 0.2971, 0.7575, 0.15], ["W", 0.7979, 0.4254, 0.081], ["Se", 0.4639, 0.0912, 0.012], ["Se", 0.4639, 0.0924, 0.15], ["W", 0.9632, 0.7574, 0.082], ["Se", 0.6304, 0.4252, 0.0122], ["Se", 0.6284, 0.4233, 0.1489], ["W", 0.9647, 0.2581, 0.081], ["Se", 0.631, 0.9253, 0.0133], ["Se", 0.6309, 0.9254, 0.1503], ["Zr", 0.7159, 0.9185, 0.3369], ["O", 0.215, 0.9941, 0.751], ["O", 0.2677, 0.2737, 0.6225], ["Zr", 0.5992, 0.4118, 0.8236], ["O", 0.838, 0.6753, 0.3584], ["Zr", 0.4169, 0.5931, 0.3453], ["Zr", 0.2792, 0.6694, 0.5549], ["Zr", 0.8282, 0.2168, 0.52], ["O", 0.4614, 0.0729, 0.6525], ["O", 0.9671, 0.1505, 0.5273], ["O", 0.3149, 0.4814, 0.7535], ["Zr", 0.6125, 0.1136, 0.3743], ["O", 0.6803, 0.0288, 0.5436], ["Pr", 0.1424, 0.1375, 0.7034], ["O", 0.4106, 0.1615, 0.5279], ["O", 0.7141, 0.8485, 0.6323], ["O", 0.9484, 0.9076, 0.68], ["O", 0.083, 0.8734, 0.4254], ["O", 0.9997, 0.1646, 0.6348], ["O", 0.2759, 0.4071, 0.3923], ["O", 0.7989, 0.5366, 0.2651], ["O", 0.5495, 0.9057, 0.835], ["Pr", 0.608, 0.8592, 0.4775], ["O", 0.5191, 0.3906, 0.7427], ["O", 0.3186, 0.7848, 0.6249], ["O", 0.7587, 0.4266, 0.8749], ["Zr", 0.5169, 0.5766, 0.7304], ["Pr", 0.8559, 0.4675, 0.3571], ["O", 0.5552, 0.4756, 0.5092], ["O", 0.016, 0.3966, 0.7194], ["O", 0.5195, 0.6311, 0.4255], ["O", 0.1845, 0.2176, 0.797], ["O", 0.1225, 0.8656, 0.3161], ["Pr", 0.9264, 0.7206, 0.7283], ["O", 0.199, 0.4961, 0.6017], ["O", 0.0054, 0.2366, 0.2599], ["O", 0.2544, 0.2158, 0.2832], ["O", 0.5554, 0.9063, 0.3845], ["O", 0.6709, 0.1752, 0.4509], ["Pr", 0.5535, 0.9228, 0.6227], ["O", 0.7257, 0.3321, 0.5402], ["O", 0.1649, 0.6186, 0.7954], ["Zr", 0.9895, 0.9122, 0.3618], ["O", 0.0899, 0.038, 0.8889], ["O", 0.8277, 0.871, 0.7916], ["Zr", 0.0697, 0.7563, 0.4983], ["O", 0.5229, 0.2094, 0.8167], ["O", 0.5921, 0.7805, 0.7483], ["O", 0.7075, 0.0405, 0.6932], ["Pr", 0.5992, 0.6215, 0.597], ["O", 0.4473, 0.6128, 0.661], ["O", 0.7499, 0.0995, 0.324], ["O", 0.9667, 0.3754, 0.4756], ["O", 0.7326, 0.2773, 0.7031], ["O", 0.5542, 0.3727, 0.6254], ["Zr", 0.124, 0.4933, 0.4268], ["O", 0.8513, 0.5436, 0.6468], ["Pr", 0.603, 0.0856, 0.772], ["Zr", 0.3936, 0.1847, 0.6088], ["O", 0.0964, 0.1067, 0.3765], ["Zr", 0.7868, 0.9155, 0.713], ["O", 0.8532, 0.8715, 0.2955], ["Pr", 0.2888, 0.1076, 0.836], ["Zr", 0.5846, 0.3094, 0.4854], ["O", 0.2885, 0.6501, 0.373], ["O", 0.0805, 0.92, 0.5315], ["O", 0.4156, 0.0637, 0.3745], ["O", 0.267, 0.5378, 0.488], ["Zr", 0.3394, 0.771, 0.8214], ["Zr", 0.2801, 0.4197, 0.8317], ["O", 0.7678, 0.9205, 0.8923], ["O", 0.481, 0.7366, 0.5514], ["O", 0.4135, 0.2898, 0.4337], ["O", 0.6482, 0.2793, 0.3303], ["O", 0.1121, 0.7293, 0.6937], ["O", 0.5564, 0.5095, 0.3277], ["Zr", 0.7244, 0.6584, 0.2944], ["O", 0.8709, 0.6219, 0.5185], ["O", 0.913, 0.321, 0.5956], ["O", 0.2695, 0.7981, 0.4874], ["O", 0.4032, 0.6411, 0.8491], ["Pr", 0.9156, 0.9508, 0.5801], ["Pr", 0.7359, 0.6486, 0.4492], ["O", 0.3806, 0.8601, 0.745], ["Zr", 0.132, 0.304, 0.5794], ["Pr", 0.2647, 0.832, 0.3872], ["O", 0.7872, 0.5022, 0.7695], ["O", 0.9341, 0.1132, 0.7363], ["O", 0.742, 0.7875, 0.5211], ["Zr", 0.6773, 0.4159, 0.6925], ["O", 0.0822, 0.6339, 0.5583], ["O", 0.2841, 0.8885, 0.8694], ["O", 0.2391, 0.2958, 0.5125], ["Pr", 0.9427, 0.4263, 0.8107], ["Zr", 0.8909, 0.4957, 0.5758], ["O", 0.094, 0.3578, 0.8574], ["O", 0.6946, 0.6228, 0.6894], ["O", 0.7035, 0.4338, 0.4257], ["Zr", 0.6335, 0.785, 0.8318], ["Zr", 0.1391, 0.3048, 0.3209], ["O", 0.5848, 0.7377, 0.2999], ["Pr", 0.2238, 0.5928, 0.6962], ["Zr", 0.3839, 0.4488, 0.4666], ["Pr", 0.2041, 0.1023, 0.4691], ["O", 0.285, 0.4715, 0.2888], ["Zr", 0.2715, 0.9149, 0.6871], ["Pr", 0.9562, 0.114, 0.835], ["O", 0.4102, 0.3549, 0.8606], ["O", 0.6047, 0.5962, 0.8147], ["O", 0.2169, 0.0259, 0.6384], ["Pr", 0.4423, 0.2741, 0.3407], ["Zr", 0.8846, 0.2343, 0.6809], ["O", 0.8094, 0.1975, 0.8151], ["O", 0.8058, 0.8897, 0.4031], ["O", 0.0501, 0.6214, 0.4207], ["O", 0.0267, 0.3846, 0.3587], ["H", 0.2019, 0.1285, 0.2663], ["H", 0.7469, 0.4575, 0.2424], ["H", 0.1039, 0.8327, 0.2787], ["H", 0.916, 0.225, 0.2574], ["H", 0.2982, 0.8895, 0.9087], ["H", 0.0364, 0.9585, 0.9108], ["H", 0.7187, 0.9553, 0.9125], ["H", 0.729, 0.3536, 0.9012]]}, "definitions": "The barrier for holes is the channel's valence edge less the insulator's, and that for electrons is the insulator's conduction edge less the channel's. By our own rule, the glass's valence edge passes over one filled level for every 20 anions, which in oxides usually puts it 0.2 to 0.7 eV under the highest, and with nitrogen can put it further. Its conduction edge passes over up to as many empty levels that are spread over fewer than ten atoms.", "run_times": ["r²SCAN and HSE06 on the channel in our DFT code, 2 runs (3 to 12 atoms): 24 to 45 s each on 16 vCPUs (AMD EPYC, Intel Xeon).", "melt, quench and vibrations of the glass with PET-MAD, 6 runs (98 atoms): 1,494 to 2,670 s each on 4 vCPUs (AMD EPYC).", "r²SCAN relaxation of the glass in our DFT code, 6 runs (98 atoms): 124 to 771 s each on 16 vCPUs (AMD EPYC, Intel Xeon).", "levels of the glass in our DFT code, once with HSE06 and twice with dielectric-dependent PBE0, 6 runs (98 atoms): 216 to 422 s each on 16 vCPUs (AMD EPYC, Intel Xeon).", "melt and quench of the film with PET-MAD, 16 runs (124 atoms): 1,286 to 2,872 s each on 4 vCPUs (AMD EPYC, Intel Xeon).", "relaxation of the sheet on the film with PET-MAD and D3, 16 runs (160 atoms): 384 to 839 s each on 4 vCPUs (AMD EPYC).", "r²SCAN+rVV10 relaxation of the stack in our DFT code, 16 runs (160 atoms): 88 to 340 s each on 16 vCPUs (AMD EPYC, Intel Xeon)."]}